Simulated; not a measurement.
{"material": "amorphous SiO₂/largely crystalline HfO₂ with an oxide layer of 75% Li and 25% Ca", "family": "dipole layers between amorphous silica and largely crystalline hafnia", "design": {"dopant": "Li", "codopant": "Ca", "share": 25}, "added_cations_1e14_per_cm2": {"Ca": 1.81, "Li": 5.44}, "method": "Learned potentials made this structure. NEP89 quenched the two films, and PET-MAD relaxed them, and then, with every mass set to 25 u, melted the middle of the stack at 5000 K, held it at 3200 K for 4.5 ps, cooled it to 1400 K in 9 ps and then to 100 K, and relaxed it. r²SCAN at 500 eV (PAW, Γ point, dipole correction) then relaxed it for up to 12 steps, towards 0.12 eV/Å. Atoms tagged 0 stayed where the potentials put them, and those tagged 2 moved as one body. The undoped stacks' and crystalline oxides' values were calculated beforehand in the DFT code, with the same PAW files. A threshold shift is the vacuum step of a blank, which is the same stack with a layer of HfO₂, less this stack's.", "check_against_measurements": "This method missed its check: for six elements, differences between mean shifts were 0.32 V off, where 0.25 was allowed and predicting no change gives 0.44. That supports a large change's direction, and not its size. The other quantities are unchecked. No measured shift was compared for Ca. No measured shift was compared for Li.", "limits": "There is no silicon channel, gate metal or fixed charge, and the layer was put at the interface by hand. The potentials have no explicit long-range electrostatics. PET-MAD's energies favour large dipoles more than r²SCAN's do, so it probably exaggerates differences between layers. The slab's free faces can set its gap. The melt's height is fixed by an assumed volume for each oxide, which the added thickness mostly repeats.", "note": "This is one small glass. Its step scatters from glass to glass by 0.6 to 1.2 V, depending on the layer, so only the mean of many is a prediction. A state's shares are as the DFT code divides it among the atoms, and another division would give other shares.", "zero_of_the_shifts": "The blank only adds HfO₂ to HfO₂, which should shift nothing, yet its vacuum step lies 0.26 ± 0.05 V from that of the stack with no layer, for an unknown cause. So the zero of these shifts is unsure by about that much, and those from the blank were mostly more negative than the measured ones.", "threshold_shift_of_all_cells_V": {"mean": -0.872, "standard_error": 0.086, "cells": 127, "mean_from_the_stack_with_no_layer": -0.613}, "r2SCAN": {"vacuum_step_hafnia_less_silica_eV": 0.335, "slab_gap_eV": 3.715, "highest_filled_state_shares": {"Si": 0.01, "O": 0.94, "Hf": 0.03, "Ca": 0.01, "Li": 0.01}, "lowest_empty_state_shares": {"Si": 0.18, "O": 0.65, "Hf": 0.03, "Ca": 0.08, "Li": 0.06}, "threshold_shift_V": -2.427, "largest_force_left_eV_per_angstrom": 0.083, "dopants": {"Ca": {"effective_coordination_number": 4.2, "oxygen_bond_angstrom": 2.329, "share_of_its_oxygens_on_Si": 0.78, "share_of_its_oxygens_on_Hf": 0.44}, "Li": {"effective_coordination_number": 3.38, "oxygen_bond_angstrom": 2.012, "share_of_its_oxygens_on_Si": 0.55, "share_of_its_oxygens_on_Hf": 0.5}}, "Si_O_Si_bridges": 44, "oxygens_on_one_Si": 9, "O_O_bonds": 0}, "structure_from_the_learned_potentials": {"cell_angstrom": [10.5, 10.5, 28.0], "elements": "Si O Si Si Si O O O O Si O O Si O O O O O Si O O Si O O Si Si O Si O Si O O O O Si O O Si O Si O O O Si Si O Si Si Si O Si O O O Si O O O O O O O O Si O O O O O Si O O O Hf Hf Hf Hf Hf Hf O Hf O Hf O O O O O Hf Hf O O O O Hf O O O Hf O O O O O Hf O O O O Hf Hf Hf Hf O O O O O O O O Hf O Hf O O O Hf O O O O Hf O O O O Hf O Hf O O Hf O O Ca Li Li O Ca Li Li O O Li O Li", "tags": "1111011000111011111000110010011000100100011110010011110001100100001101111212212111112121222112222111121212112122121122111121122111221122222212221111111111111", "positions_angstrom": [[9.705, 7.382, 11.962], [7.888, 9.991, 11.892], [7.161, 8.57, 11.95], [2.174, 7.076, 9.67], [8.864, 7.868, 6.552], [0.104, 7.069, 17.383], [1.35, 5.734, 10.027], [5.533, 2.681, 6.889], [7.373, 4.471, 6.249], [2.384, 2.802, 9.105], [3.33, 9.711, 13.122], [9.446, 4.045, 10.445], [4.821, 4.942, 12.216], [10.433, 10.126, 8.78], [4.526, 10.097, 10.737], [8.747, 1.158, 9.99], [9.407, 7.877, 10.391], [3.184, 1.612, 9.917], [8.065, 7.422, 9.59], [9.747, 3.645, 5.601], [7.304, 3.575, 8.694], [9.928, 2.061, 5.981], [5.506, 6.08, 13.081], [10.231, 5.894, 11.898], [4.35, 5.27, 9.009], [6.373, 3.944, 7.4], [2.564, 8.037, 10.865], [0.784, 9.171, 7.768], [3.167, 4.187, 8.89], [1.894, 4.288, 13.514], [1.013, 3.808, 12.234], [6.188, 0.344, 5.871], [8.029, 0.079, 7.716], [1.421, 7.861, 8.454], [0.434, 4.671, 10.914], [2.064, 2.247, 7.642], [4.922, 0.519, 8.223], [6.167, 2.128, 12.015], [10.311, 8.581, 6.631], [8.949, 4.845, 6.382], [3.718, 6.763, 9.089], [0.951, 5.32, 14.325], [8.173, 7.496, 12.618], [8.52, 4.516, 9.239], [4.653, 0.923, 9.77], [1.906, 10.106, 7.085], [2.13, 1.106, 6.508], [8.739, 0.834, 11.595], [5.07, 1.144, 6.723], [5.334, 5.141, 7.741], [4.694, 10.075, 12.421], [5.712, 8.797, 12.668], [5.766, 1.873, 10.437], [7.761, 5.859, 9.727], [7.746, 10.481, 6.11], [3.649, 1.097, 5.925], [9.071, 6.394, 5.877], [4.901, 5.093, 10.563], [5.655, 3.556, 12.523], [9.815, 1.931, 7.61], [0.899, 1.515, 5.51], [10.251, 0.726, 12.089], [9.45, 4.824, 7.939], [9.256, 0.728, 8.549], [8.181, 7.773, 8.037], [7.981, 8.925, 5.671], [3.264, 4.889, 12.806], [7.767, 2.009, 12.205], [8.751, 1.072, 5.393], [10.168, 4.888, 15.314], [6.801, 8.135, 10.385], [1.099, 3.166, 9.962], [3.781, 8.852, 16.855], [7.08, 9.201, 22.178], [5.383, 7.739, 17.436], [8.83, 6.617, 21.079], [5.327, 1.365, 21.076], [3.726, 4.972, 18.475], [5.328, 6.614, 21.08], [0.521, 4.444, 16.69], [7.158, 5.073, 18.492], [0.183, 8.476, 12.649], [0.491, 9.349, 14.507], [1.928, 1.115, 18.967], [1.826, 10.496, 22.547], [5.523, 3.858, 18.468], [0.083, 5.208, 20.6], [1.919, 6.042, 18.854], [0.079, 9.204, 22.179], [1.828, 6.615, 21.083], [0.075, 10.458, 20.594], [1.686, 9.194, 18.256], [3.631, 1.014, 16.681], [3.576, 10.453, 20.592], [0.079, 3.952, 22.18], [7.08, 2.478, 20.788], [1.826, 2.802, 22.604], [5.315, 6.381, 18.99], [8.693, 7.729, 16.798], [1.728, 8.083, 15.258], [8.71, 6.481, 18.933], [8.83, 8.053, 22.606], [1.528, 0.461, 15.009], [5.328, 10.494, 22.549], [7.176, 10.38, 18.368], [0.08, 7.734, 20.788], [8.775, 4.035, 18.137], [3.168, 3.468, 17.298], [8.826, 10.494, 22.553], [3.577, 10.323, 18.451], [8.83, 1.366, 21.078], [3.579, 9.201, 22.177], [0.043, 0.137, 18.485], [1.828, 8.055, 22.607], [5.183, 1.159, 18.928], [3.752, 6.261, 16.903], [7.08, 10.451, 20.593], [3.578, 7.728, 20.791], [5.366, 9.158, 18.828], [9.025, 9.27, 18.191], [6.95, 1.302, 16.989], [5.258, 2.35, 17.085], [0.078, 2.486, 20.786], [1.857, 2.084, 16.258], [0.129, 1.498, 17.022], [7.079, 7.728, 20.789], [8.825, 5.244, 22.55], [2.059, 7.568, 17.134], [8.8, 1.118, 19.033], [9.173, 3.693, 14.933], [5.328, 2.802, 22.603], [3.575, 5.201, 20.597], [10.387, 5.33, 18.407], [6.925, 8.878, 16.837], [7.076, 5.202, 20.595], [3.578, 2.479, 20.789], [5.326, 5.243, 22.553], [3.577, 3.95, 22.18], [8.83, 2.802, 22.606], [1.826, 1.367, 21.075], [9.401, 9.056, 15.481], [5.329, 8.053, 22.603], [7.079, 3.95, 22.178], [1.828, 5.245, 22.559], [9.172, 6.188, 15.441], [7.174, 4.888, 14.668], [8.933, 2.516, 16.812], [4.24, 7.48, 13.294], [5.383, 0.965, 12.851], [1.613, 9.865, 11.48], [4.577, 8.139, 10.213], [0.488, 2.261, 11.483], [2.354, 3.175, 14.586], [5.579, 3.634, 15.652], [3.845, 4.375, 15.566], [6.923, 6.304, 16.874], [3.232, 10.046, 15.27]]}, "structure_after_r2SCAN": {"cell_angstrom": [10.5, 10.5, 28.0], "elements": "Si O Si Si Si O O O O Si O O Si O O O O O Si O O Si O O Si Si O Si O Si O O O O Si O O Si O Si O O O Si Si O Si Si Si O Si O O O Si O O O O O O O O Si O O O O O Si O O O Hf Hf Hf Hf Hf Hf O Hf O Hf O O O O O Hf Hf O O O O Hf O O O Hf O O O O O Hf O O O O Hf Hf Hf Hf O O O O O O O O Hf O Hf O O O Hf O O O O Hf O O O O Hf O Hf O O Hf O O Ca Li Li O Ca Li Li O O Li O Li", "tags": "1111011000111011111000110010011000100100011110010011110001100100001101111212212111112121222112222111121212112122121122111121122111221122222212221111111111111", "positions_angstrom": [[9.704, 7.515, 11.932], [7.815, 10.074, 11.83], [7.107, 8.638, 11.946], [2.186, 7.081, 9.664], [8.864, 7.868, 6.552], [0.086, 7.644, 17.137], [1.343, 5.75, 9.98], [5.533, 2.681, 6.889], [7.373, 4.471, 6.249], [2.384, 2.802, 9.105], [3.217, 9.967, 12.952], [9.46, 4.07, 10.435], [4.905, 5.069, 12.135], [10.433, 10.126, 8.78], [4.608, 10.122, 10.689], [8.821, 1.179, 10.007], [9.364, 7.962, 10.352], [3.198, 1.6, 9.89], [8.031, 7.446, 9.595], [9.747, 3.645, 5.601], [7.304, 3.575, 8.694], [9.928, 2.061, 5.981], [5.677, 6.235, 12.875], [10.173, 6.004, 11.811], [4.35, 5.27, 9.009], [6.373, 3.944, 7.4], [2.61, 8.058, 10.838], [0.784, 9.171, 7.768], [3.167, 4.187, 8.89], [1.979, 4.681, 13.433], [1.093, 4.024, 12.236], [6.188, 0.344, 5.871], [8.029, 0.079, 7.716], [1.421, 7.861, 8.454], [0.412, 4.751, 10.91], [2.064, 2.247, 7.642], [4.922, 0.519, 8.223], [6.152, 2.222, 11.985], [10.311, 8.581, 6.631], [8.949, 4.845, 6.382], [3.718, 6.763, 9.089], [1.054, 5.8, 14.135], [8.173, 7.617, 12.612], [8.514, 4.53, 9.242], [4.683, 0.958, 9.757], [1.906, 10.106, 7.085], [2.13, 1.106, 6.508], [8.712, 0.902, 11.616], [5.07, 1.144, 6.723], [5.334, 5.141, 7.741], [4.663, 10.18, 12.375], [5.654, 8.888, 12.679], [5.772, 1.948, 10.398], [7.756, 5.876, 9.722], [7.746, 10.481, 6.11], [3.649, 1.097, 5.925], [9.071, 6.394, 5.877], [4.994, 5.105, 10.49], [5.58, 3.624, 12.479], [9.815, 1.931, 7.61], [0.899, 1.515, 5.51], [10.197, 0.789, 12.247], [9.45, 4.824, 7.939], [9.256, 0.728, 8.549], [8.181, 7.773, 8.037], [7.981, 8.925, 5.671], [3.336, 5.265, 12.67], [7.755, 2.109, 12.166], [8.751, 1.072, 5.393], [10.24, 5.367, 15.102], [6.757, 8.153, 10.384], [1.127, 3.116, 10.03], [3.76, 9.391, 16.571], [7.064, 9.78, 21.895], [5.372, 8.304, 17.137], [8.814, 7.195, 20.796], [5.312, 1.944, 20.794], [3.728, 5.556, 18.22], [5.312, 7.193, 20.797], [0.569, 4.949, 16.491], [7.145, 5.647, 18.215], [0.194, 8.636, 12.51], [0.38, 9.986, 14.195], [1.918, 1.728, 18.587], [1.811, 11.074, 22.265], [5.526, 4.432, 18.234], [0.067, 5.787, 20.317], [1.913, 6.619, 18.577], [0.063, 9.782, 21.896], [1.812, 7.194, 20.801], [0.06, 11.036, 20.312], [1.695, 9.751, 18.009], [3.661, 1.534, 16.434], [3.561, 11.031, 20.31], [0.063, 4.53, 21.898], [7.064, 3.057, 20.506], [1.81, 3.38, 22.321], [5.308, 6.961, 18.696], [8.681, 8.278, 16.507], [1.601, 8.727, 15.037], [8.684, 7.052, 18.654], [8.814, 8.631, 22.323], [1.474, 1.028, 14.814], [5.312, 11.072, 22.266], [7.159, 10.95, 18.091], [0.064, 8.312, 20.506], [8.755, 4.623, 17.824], [3.192, 4.001, 17.133], [8.811, 11.073, 22.27], [3.577, 10.86, 18.173], [8.814, 1.944, 20.795], [3.563, 9.78, 21.894], [0.006, 0.659, 18.218], [1.813, 8.634, 22.324], [5.196, 1.71, 18.661], [3.734, 6.794, 16.589], [7.065, 11.03, 20.31], [3.562, 8.306, 20.508], [5.343, 9.708, 18.543], [9.017, 9.811, 17.888], [6.949, 1.865, 16.715], [5.25, 2.909, 16.859], [0.062, 3.064, 20.503], [1.845, 2.578, 16.204], [0.036, 2.004, 16.765], [7.064, 8.307, 20.507], [8.81, 5.822, 22.267], [2.034, 8.135, 16.851], [8.776, 1.663, 18.755], [9.272, 4.174, 14.668], [5.313, 3.38, 22.32], [3.559, 5.779, 20.314], [10.372, 5.912, 18.15], [6.916, 9.439, 16.57], [7.06, 5.781, 20.312], [3.562, 3.057, 20.506], [5.311, 5.821, 22.27], [3.561, 4.528, 21.897], [8.814, 3.381, 22.323], [1.81, 1.946, 20.792], [9.297, 9.599, 15.132], [5.313, 8.631, 22.321], [7.063, 4.528, 21.895], [1.813, 5.823, 22.277], [9.243, 6.661, 15.233], [7.271, 5.396, 14.529], [8.894, 3.012, 16.559], [4.23, 7.454, 13.21], [5.384, 1.05, 12.809], [1.609, 9.903, 11.258], [4.583, 8.171, 10.182], [0.626, 2.343, 11.795], [2.46, 3.646, 14.538], [5.594, 4.212, 15.451], [3.848, 4.913, 15.44], [6.923, 6.864, 16.563], [3.112, 10.53, 15.04]]}, "run_times": ["melt and quench of 2 cells with the learned potential PET-MAD, 64 runs (157 atoms): 1,968 to 5,883 s each on 4 vCPUs (AMD EPYC, Intel Xeon).", "r²SCAN relaxation, 127 runs (157 atoms): 94 to 970 s each on 16 vCPUs (AMD EPYC, Intel Xeon).", "HSE06 single point, 4 runs (157 atoms): 369 to 795 s each on 16 vCPUs (AMD EPYC, Intel Xeon)."]}